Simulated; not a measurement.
{"material": "W(110) on Si-ended Ti₃SiC₂(0001) (312 MAX structure)", "family": "metal films on conducting carbides and nitrides", "design": {"metal": "W(110)", "substrate": "Ti3SiC2(0001):Si"}, "interface": "W(110) on Si-ended Ti₃SiC₂(0001) (312 MAX structure)", "metal_structure": "bcc", "model": "A clean film on a clean face, at 0 K. It is strained to a common cell with at least six of its atoms to a layer, and never to a smaller one or a multiple of that, even where the two lattices match, so it usually meets the face at many different sites. The work of adhesion is the work to part them, or twice the metal's surface energy if that is less. The contact angle follows from it by the Young–Dupré equation.", "method": "r²SCAN+rVV10 with PAW at 450 eV, in the DFT code. The learned potential PET-MAD searched for the face's reconstruction and the film's placing, and DFT relaxed the lowest that it found, with the ceramic's lower half held and the film's outer layers rigid. There is no dipole correction. Each material's crystal and surface energy, and an insulator's band edges, were calculated once beforehand, and aren't among this design's timed runs.", "check_against_measurements": {"summary": "The work of adhesion was compared with published wetting, mostly read at second hand (Samsonov 1980, Xiao 1996, Nicholas 1998, Frage 2002, and others). Nearly all is of liquid drops, whose works were divided by 0.78, the median ratio of the liquids' measured tensions to the calculated surface energies. Only six pairs on these crystals were scored, too few for a verdict. Changes between Ag, Cu, Co and Ni on TiN were 0.89 J/m² off, against 1.68 for predicting none. The one change of substrate was 2.7 J/m² off, against a single doubtful angle for Co on ZrN, so the least change is supported only for a change of metal. On TiN and TiC, Ag, Cu, Co and Sn came out 0.5 to 1.2 J/m² too high. Pairs that reacted in the laboratory or were disputed were left out, though some are allowed here, such as Co on TiC. The angle was not scored, and the height is unchecked. Those six are all on the rock salt structure. Two that were found later, Cu on Mo₂C and Ag on Ti₂SnC, were missed by 0.1 and 0.2 J/m². The second was calculated to wet fully, so its value is just twice silver's surface energy. The other structures are unchecked, as are films of Sb, Bi and compounds.", "properties": {"work of adhesion": {"bar": "missed, with an error in a change of 1.30 J/m² where at most 0.45 was allowed, on 4 independent changes where 8 were needed", "least_change_taken_as_resolved": "1.5 J/m²"}}}, "warnings": ["This face's ending names its highest atoms, or an ionic crystal's highest cation, which needn't make up its whole outer plane."], "work_of_adhesion_J_per_m2": 4.77, "work_to_part_J_per_m2": 4.77, "work_to_part_before_sides_relax_J_per_m2": 5.46, "work_to_part_by_PET_MAD_J_per_m2": 4.82, "given_back_as_sides_relax_J_per_m2": {"film": 0.07, "ceramic": 0.62}, "contact_angle_degrees": 77, "metal_surface_energy_J_per_m2": 3.91, "ceramic_surface_energy_mean_of_both_faces_J_per_m2": 3.21, "first_layer_above_highest_ceramic_atom_angstrom": 2.04, "first_layer_to_nearest_ceramic_atom": {"W–Ti": {"least_angstrom": 4.14, "mean_angstrom": 4.34, "film_atoms": 6, "film_atoms_near_the_least": 6, "near_means_within_angstrom": 0.35}, "W–C": {"least_angstrom": 5.25, "mean_angstrom": 5.42, "film_atoms": 6, "film_atoms_near_the_least": 6, "near_means_within_angstrom": 0.35}, "W–Si": {"least_angstrom": 2.49, "mean_angstrom": 2.54, "film_atoms": 6, "film_atoms_near_the_least": 6, "near_means_within_angstrom": 0.35}}, "in_the_top_angstrom_of_a_cell_of_the_bare_face": "1 Si", "area_angstrom2": 40.6, "film_principal_strains": [-0.0116, -0.0315], "angle_as_laid_between_film_shortest_in_plane_bond_and_face_shortest_repeat_degrees": 19.1, "k_mesh": [5, 3, 1], "crystals": ["Ti₃SiC₂ is indexed in P63/mmc, with a = 3.062 Å, c = 17.650 Å, as DFT relaxed it. It started from the Crystallography Open Database's entry 9009647, which PET-MAD relaxed first."], "structure_relaxed_by_PET_MAD": {"cell_angstrom": [[-4.592, 2.651, 0.0], [-1.531, -7.954, 0.0], [0.0, 0.0, 35.605]], "elements": ["Ti", "Ti", "Ti", "Ti", "Ti", "C", "C", "C", "C", "C", "Ti", "Ti", "Ti", "Ti", "Ti", "C", "C", "C", "C", "C", "Ti", "Ti", "Ti", "Ti", "Ti", "Si", "Si", "Si", "Si", "Si", "Ti", "Ti", "Ti", "Ti", "Ti", "C", "C", "C", "C", "C", "Ti", "Ti", "Ti", "Ti", "Ti", "C", "C", "C", "C", "C", "Ti", "Ti", "Ti", "Ti", "Ti", "Si", "Si", "Si", "Si", "Si", "W", "W", "W", "W", "W", "W", "W", "W", "W", "W", "W", "W", "W", "W", "W", "W", "W", "W", "W", "W", "W", "W", "W", "W"], "positions_angstrom": [[-1.53, -6.186, 5.5], [-4.591, -0.883, 5.5], [-3.06, -3.534, 5.5], [-4.591, -6.186, 5.5], [-1.53, -0.883, 5.5], [-4.591, -4.418, 6.531], [-3.061, -1.767, 6.531], [-1.53, -4.418, 6.531], [-3.061, -7.069, 6.531], [-4.591, 0.885, 6.531], [-3.061, -5.302, 7.865], [-1.53, -2.651, 7.865], [-4.592, -2.651, 7.865], [-6.122, -5.302, 7.865], [-3.061, 0.001, 7.865], [-1.53, -6.186, 9.128], [-4.592, -0.883, 9.128], [-3.061, -3.534, 9.128], [-4.592, -6.186, 9.128], [-1.53, -0.883, 9.128], [-4.592, -4.418, 10.231], [-3.061, -1.767, 10.231], [-1.531, -4.418, 10.231], [-3.061, -7.07, 10.231], [-4.592, 0.884, 10.231], [-3.062, -5.303, 12.272], [-1.531, -2.651, 12.272], [-4.592, -2.651, 12.272], [0.0, 0.0, 12.272], [-3.062, 0.0, 12.272], [-4.59, -4.419, 14.305], [-3.058, -1.765, 14.304], [-1.529, -4.418, 14.304], [-1.53, 0.885, 14.308], [-4.589, 0.886, 14.306], [-1.53, -6.191, 15.413], [-4.586, -0.884, 15.409], [-3.057, -3.538, 15.408], [-4.595, -6.186, 15.415], [-1.527, -0.881, 15.414], [-3.072, -5.315, 16.707], [-1.515, -2.641, 16.701], [-4.593, -2.658, 16.692], [-6.124, -5.302, 16.726], [-3.056, 0.013, 16.724], [-4.6, -4.438, 18.017], [-3.045, -1.756, 17.966], [-1.525, -4.425, 17.955], [-3.087, -7.065, 18.035], [-4.573, 0.886, 18.031], [-1.56, -6.16, 19.101], [-4.587, -0.925, 19.08], [-3.045, -3.52, 19.023], [-3.078, 1.777, 19.157], [-1.522, -0.881, 19.128], [-2.67, -4.735, 21.212], [-0.948, -2.468, 21.294], [-4.526, -3.088, 21.144], [-1.632, -7.804, 21.294], [-3.175, -0.787, 21.267], [-4.741, -4.647, 23.28], [-4.299, -1.959, 23.376], [-5.321, -7.262, 23.283], [-7.071, -3.351, 23.34], [-6.608, -0.691, 23.385], [-7.638, -5.976, 23.261], [-6.199, -5.316, 25.584], [-5.694, -2.672, 25.611], [-5.183, 0.01, 25.594], [-3.903, -6.638, 25.571], [-3.4, -3.986, 25.625], [-2.888, -1.322, 25.609], [-4.802, -4.645, 27.87], [-4.292, -1.994, 27.87], [-5.313, -7.296, 27.87], [-7.098, -3.319, 27.87], [-6.588, -0.668, 27.87], [-7.609, -5.971, 27.87], [-6.206, -5.308, 30.105], [-5.695, -2.656, 30.105], [-5.185, -0.005, 30.105], [-3.909, -6.633, 30.105], [-3.399, -3.982, 30.105], [-2.889, -1.331, 30.105]]}, "structure_relaxed_by_DFT": {"cell_angstrom": [[-4.592, 2.651, 0.0], [-1.531, -7.954, 0.0], [0.0, 0.0, 35.605]], "elements": ["Ti", "Ti", "Ti", "Ti", "Ti", "C", "C", "C", "C", "C", "Ti", "Ti", "Ti", "Ti", "Ti", "C", "C", "C", "C", "C", "Ti", "Ti", "Ti", "Ti", "Ti", "Si", "Si", "Si", "Si", "Si", "Ti", "Ti", "Ti", "Ti", "Ti", "C", "C", "C", "C", "C", "Ti", "Ti", "Ti", "Ti", "Ti", "C", "C", "C", "C", "C", "Ti", "Ti", "Ti", "Ti", "Ti", "Si", "Si", "Si", "Si", "Si", "W", "W", "W", "W", "W", "W", "W", "W", "W", "W", "W", "W", "W", "W", "W", "W", "W", "W", "W", "W", "W", "W", "W", "W"], "positions_angstrom": [[-1.53, -6.186, 5.5], [-4.591, -0.883, 5.5], [-3.06, -3.534, 5.5], [-4.591, -6.186, 5.5], [-1.53, -0.883, 5.5], [-4.591, -4.418, 6.531], [-3.061, -1.767, 6.531], [-1.53, -4.418, 6.531], [-3.061, -7.069, 6.531], [-4.591, 0.885, 6.531], [-3.061, -5.302, 7.865], [-1.53, -2.651, 7.865], [-4.592, -2.651, 7.865], [-6.122, -5.302, 7.865], [-3.061, 0.001, 7.865], [-1.53, -6.186, 9.128], [-4.592, -0.883, 9.128], [-3.061, -3.534, 9.128], [-4.592, -6.186, 9.128], [-1.53, -0.883, 9.128], [-4.592, -4.418, 10.231], [-3.061, -1.767, 10.231], [-1.531, -4.418, 10.231], [-3.061, -7.07, 10.231], [-4.592, 0.884, 10.231], [-3.062, -5.303, 12.272], [-1.531, -2.651, 12.272], [-4.592, -2.651, 12.272], [0.0, 0.0, 12.272], [-3.062, 0.0, 12.272], [-4.587, -4.422, 14.304], [-3.051, -1.768, 14.303], [-1.524, -4.423, 14.301], [-1.525, 0.881, 14.305], [-4.583, 0.883, 14.306], [-1.526, -6.191, 15.412], [-4.583, -0.885, 15.405], [-3.054, -3.536, 15.404], [-4.588, -6.187, 15.414], [-1.522, -0.882, 15.413], [-3.062, -5.312, 16.681], [-1.51, -2.646, 16.674], [-4.584, -2.655, 16.671], [-6.118, -5.305, 16.696], [-3.051, 0.005, 16.694], [-4.585, -4.438, 17.992], [-3.039, -1.761, 17.936], [-1.516, -4.426, 17.929], [-3.082, -7.062, 17.991], [-4.566, 0.89, 18.007], [-1.551, -6.162, 19.05], [-4.573, -0.926, 19.047], [-3.02, -3.523, 18.996], [-3.059, 1.769, 19.133], [-1.532, -0.874, 19.079], [-2.662, -4.787, 21.144], [-0.975, -2.455, 21.222], [-4.508, -3.094, 21.072], [-1.704, -7.69, 21.238], [-3.17, -0.712, 21.19], [-4.755, -4.647, 23.239], [-4.308, -1.967, 23.318], [-5.33, -7.27, 23.236], [-7.084, -3.355, 23.31], [-6.616, -0.705, 23.33], [-7.648, -5.988, 23.212], [-6.2, -5.319, 25.521], [-5.699, -2.67, 25.545], [-5.192, 0.003, 25.53], [-3.908, -6.643, 25.519], [-3.406, -3.988, 25.558], [-2.895, -1.322, 25.534], [-4.806, -4.648, 27.808], [-4.296, -1.997, 27.808], [-5.316, -7.3, 27.808], [-7.102, -3.322, 27.808], [-6.592, -0.671, 27.808], [-7.612, -5.974, 27.808], [-6.209, -5.311, 30.043], [-5.699, -2.66, 30.043], [-5.188, -0.008, 30.043], [-3.913, -6.637, 30.043], [-3.403, -3.985, 30.043], [-2.892, -1.334, 30.043]]}, "run_times": ["search of a film's placings with PET-MAD (84 atoms): 80 s on 16 vCPUs (AMD EPYC).", "r²SCAN+rVV10 relaxation of a slab, 5 runs (24 to 84 atoms): 21 to 674 s each on 16 vCPUs (AMD EPYC)."]}